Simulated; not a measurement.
{"formula": "BaNiO2", "space_group": "Cmcm", "property": "point defect", "of": {"defect": "O vacancy"}, "method": {"name": "r²SCAN supercell at one k-point, searched from several starting structures in PBEsol, corrected for its size, and set against HSE06's band edges", "program": "VASP 6.6.1, with our DFT code for the band edges and the permittivity, our DFT code for the search for higher spins, and pydefect 0.10.1 for the correction", "known_error": "Seven anion vacancies' levels were 0.6 eV from measured ones on average; formation energies were 0.5 eV off for Schottky and Frenkel pairs, nearly all in halides, and a like calculation of neutral oxygen vacancies was 0.8 eV off."}, "notes": ["Charges from +2 to −2 were calculated, in a supercell of 48 atoms whose images lie 9.5 Å apart. There, at one mean-value k-point, away from Γ, VASP relaxed ten defect structures with PBEsol, and then, with r²SCAN, the best at each charge that the defect held. A relaxation stops, often at its first step in the second functional, once it is predicted to gain under 4 meV more in the first or 8 meV in the second, and that gain is counted. One that runs out of steps may have up to 50 meV left. The size correction (after Kumagai and Oba) uses a static permittivity of 11 to 74 by axis.", "O₂ is taken as no richer than at 1000 K and 1 bar, and all else is at 0 K."], "caution": "Some of these results are doubtful; see the notes after them.", "values": {"host_band_gap_eV": 2.68, "stable_charges": null, "transition_levels": [{"charges": "+1/0", "above_valence_band_eV": null, "below_conduction_band_eV": null}, {"charges": "0/-1", "above_valence_band_eV": 1.97, "below_conduction_band_eV": 0.71}], "formation_energy_with_fermi_level_at_valence_band_top_eV": {"+1": null, "0": 1.15, "-1": 3.12}, "formation_energy_with_fermi_level_in_mid_gap_eV": 1.15, "growth_for_these_energies": {"favours_the_defect": "most", "chemical_potentials_from_elements_at_0_K_eV": {"O": -2.73}, "in_equilibrium_with": ["elemental Ni", "solid BaO from the Materials Project"]}, "opposite_growth": {"chemical_potentials_from_elements_at_0_K_eV": {"O": -1.54}, "in_equilibrium_with": ["solid BaNiO₃ from the Materials Project"], "adds_to_formation_energy_eV": 1.19}, "unpaired_electrons": {"+1": 1, "0": null, "-1": 1}}, "structure": {"cell": {"a": 5.707, "b": 9.254, "c": 4.75}, "sites": [["Ba", "4c", 0, 0.3449, 0.25], ["Ni", "4a", 0, 0, 0], ["O", "8g", 0.2192, 0.0795, 0.25]], "relaxed_in": "r²SCAN", "starting_structure": "a calculated one from the Materials Project"}, "ground_state": {"method": "r²SCAN", "program": "our DFT code", "energy_above_hull_meV_per_atom": 0, "magnetic_order": "none"}, "notes_on_the_results": {"notes": ["Aligned by the mean electrostatic potential, HSE06's valence-band top lies 1.36 eV below r²SCAN's, and its conduction-band bottom 0.50 eV above r²SCAN's, whose gap is 0.82 eV with the supercell's settings. Unless it is said below, a deep level stays put while those edges move, so its depth changes by that edge's shift.", "At a charge of +1, with one unpaired electron and 59% of the atoms' spin on two Ni, its 2 nearest Ni (at first 1.88 Å away) move by under 0.05 Å on average. At a charge of 0, with two unpaired electrons and 82% of the atoms' spin on two Ni, its 2 nearest Ni (at first 1.88 Å away) move about 0.05 Å inwards. At a charge of −1, with one unpaired electron and 83% of the atoms' spin on two Ni, its 2 nearest Ni (at first 1.88 Å away) move about 0.05 Å inwards.", "Where a closed shell's last filled and first empty orbitals lay close in energy and were at least partly localised, our DFT code relaxed it in r²SCAN both without spin and as a triplet. For the charge of 0, where they lay 0.80 eV apart, the triplet was then relaxed in VASP too, and there it lies 0.06 eV lower than the closed shell, and so takes its place. So the spin at 0 is unsure in r²SCAN. No state with opposed spins and no net moment was sought.", "The following capture's numbers are only for information, and aren't settled, since the energy of one of its two charges isn't. At a charge of +1 the defect can capture an electron from the conduction-band bottom, which frees 1.48 eV. The atoms then move, and give 0.56 eV to phonons, so the emission peaks at 0.92 eV. Of that relaxation, 0.29 eV is the correction for the cell's size, mostly for the ions' polarisation beyond it. The motion and its forces are only those within the cell. By the forces that set off that motion, the phonons' mean energy is 59 meV, and so the Huang–Rhys factor is 9.5. That makes the band 0.43 eV wide at half its height in the cold, and 0.47 eV at 300 K. The two states' parabolas cross 0.38 eV up, which is the classical barrier to capture without light. Any error in HSE06's gap passes into these energies. Stiff modes rule the phonons' mean energy, so the Huang–Rhys factor is a lower bound. The electron is taken from its band's edge, though by this method it first traps itself in this crystal, by perhaps 0.61 eV, which would lower the zero-phonon line by as much. In our tests in GaN, this method's emission peaks were 0.15 to 0.9 eV too low.", "This method gives each carrier all of its band edge's move from r²SCAN to HSE06, or none of it, though a carrier may really take a part. Carriers that several atoms near the defect share are given none, which may leave the calculated state too low at a charge of +1. So the energy at a charge of +1 turns on that, and isn't settled. That leaves the list of stable charges and the level (+1/0) unsettled.", "These numbers aren't settled, and are only for information. The charges that came out stable are +1, 0 and −1. With the Fermi level at the valence-band top, the formation energy came out at −0.05 eV at a charge of +1. Counted from the valence-band top, the runs put the level (+1/0) at 1.20 eV.", "By this method, the last electron at a charge of −1 is bound hardly more deeply, if at all, than one that traps itself in the perfect crystal, which gains perhaps 0.61 eV with its self-interaction avoided. So it may belong or pass to the host, and that charge may not be stable. Each charge's spin was chosen in PBEsol, unless a triplet was run as above, and at a k-point that splits degenerate levels, so a higher one may be the true one. The host's Ni may turn high-spin beside a defect, which wasn't sought, so lower states may have been missed. In such a compound of Ni, HSE06's gap may be too wide as well as too narrow, and the levels' depths err with it. The edges' error also passes into the formation energies of charged states, and of those with a shallow or localised carrier.", "The remaining notes are on the crystal's structure and ground state.", "At its size, the gap in r²SCAN is typically 20 to 40% too narrow, by our tests, and can be under half the real one."]}, "run_times": {"this_property": ["Our DFT code, r²SCAN single point (8 atoms, 72 k-points): 6 s on 4 vCPUs (AMD EPYC).", "Our DFT code, HSE06 single point with band energies (8 atoms, 126 k-points, bands at 5 k-points): 72 s on 16 vCPUs (AMD EPYC).", "Our DFT code, r²SCAN single point with band energies (8 atoms, 180 k-points, bands at 4 k-points): 7 s on 4 vCPUs (AMD EPYC).", "Our DFT code, r²SCAN DFPT Γ-point phonons, permittivity and Born charges with their ground state (8 atoms, 216 k-points, further k-points of its own for the field's response): 41 s on 16 vCPUs (AMD EPYC).", "Our DFT code, r²SCAN DFPT Γ-point phonons with their ground state (8 atoms, 756 k-points): 35 s on 16 vCPUs (AMD EPYC).", "pydefect, finite-size charge corrections, 10 runs: 2 to 3 s each on 4 vCPUs (AMD EPYC), summing to 26 s.", "Our DFT code, r²SCAN relaxation of a supercell's atoms, to compare its spins, 2 runs (47 atoms, 1 k-point): 56 s (2 steps) and 4.2 min (spin-polarised, 3 steps) on 4 vCPUs (Intel Xeon).", "Its runs, timed or not, include those on the perfect crystal, and any on an element, but not those behind its hull of competing phases."]}}